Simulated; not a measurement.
{"formula": "Y3NiAg2In3", "space_group": "P-62m", "property": "Bader charges", "method": {"name": "r²SCAN, with Bader's analysis of the density", "program": "our DFT code", "known_error": "In our tests on over 100 crystals, our DFT code's and VASP's mean charges of an element differed by 0.01 e in the median, and by about 0.3 e at most, in perchlorates, where our DFT code's match a calculation with all the electrons."}, "notes": ["A Bader charge is not an oxidation state: in a salt it's usually smaller, and in an alloy it also counts how the atoms share the space.", "Our own script averages the atoms' charges, and gives any maximum of the density on a bond between two like atoms of a non-metal or metalloid to those atoms.", "Electrons between the atoms, as in an electride, count as an atom's unless the density has a maximum there."], "structure": {"cell": {"a": 7.658, "c": 3.91}, "sites": [["Y", "3f", 0.3991, 0, 0], ["Ni", "1a", 0, 0, 0], ["Ag", "2d", "1/3", "2/3", 0.5], ["In", "3g", 0.7549, 0, 0.5]], "relaxed_in": "r²SCAN", "starting_structure": "a calculated one from the Open Quantum Materials Database"}, "values": {"mean_charges_e": {"Y": 1.65, "Ni": -0.89, "Ag": -1.41, "In": -0.42}, "mean_basin_volumes_Å3": {"Y": 16.5, "Ni": 18.1, "Ag": 27.5, "In": 25.2}}, "ground_state": {"method": "r²SCAN", "program": "our DFT code", "energy_above_hull_meV_per_atom": 0, "magnetic_order": "none"}, "run_times": {"this_property": ["Our DFT code, r²SCAN single point with Bader charges (9 atoms, 637 k-points): 42 s on 4 vCPUs (AMD EPYC)."]}}